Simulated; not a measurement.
{"reaction": "[NiBr(H₂O)₅]⁺ + Br⁻ ⇌ [NiBr₂(H₂O)₄] + H₂O", "what": "Binding of Br⁻, to give Ni(II) with 2 × bromide, at a net charge of 0", "ligand": {"name": "bromide", "as_a_neutral_molecule": "HBr", "SMILES_without_its_movable_protons,_and_with_its_donors_numbered": "[Br-:1]"}, "about": "An equilibrium in water at 25 °C and infinite dilution, of the sort that decides what wet etches, cleans and polishes dissolve and keep in solution. A complex here has one central atom, and is given in its lowest form found, with whatever number of bound waters that has. Ions and ligands are crossed to fill series, so many of these species would really precipitate, polymerise or react further, or form too slowly to be seen, and none of that is considered.", "series": ["Binding of Br⁻, to give M(II) with 2 × bromide, at a net charge of 0", "Binding of L, with a charge of −1, to give Ni(II) with 2 × L, at a net charge of 0", "Binding of Br⁻, to give Ni(II) with n × bromide, at a net charge of +2 − n"], "method": {"solvent": "There are two models of the water, both inside a continuum. The fuller one gives each solute 12 explicit outer waters, beyond any that are bound to its centre. The other has no outer waters. The continuum has no hydrogen bonds, and hydrates small or highly charged ions too weakly, so without outer waters a reaction that neutralises charge is often too favourable by many powers of ten.", "structures": "The learned potential OrbMol-v2, with a cheap continuum and corrections from DFT, searched the number of bound waters, the donors, the protons' places, the shape and the conformation. The lowest forms were then relaxed in B3LYP-D4 by PySCF, in C-PCM water with SMD's radii, with def2-SVP on H to F, def2-TZVP on heavier atoms (less the main groups' f functions), and diffuse functions on N, chalcogens and halogens. They were ranked by their free energy in ωB97M-V, the main method, less 8 kJ/mol for each bound water, which is our estimate of its gain from outer waters. The lowest was given outer waters, as were any close second and any likely form with one or two more bound waters, which may last only among outer ones. The lowest of those was then taken, by that method and the potential's vibrations, or by DFT's own where those were in doubt. It's used in every method. The model with no outer waters uses the form from which that cluster was begun, which needn't be its own lowest. Except under its clusters, a species is described below as it is with no outer waters.", "outer_waters": "The learned potential searched about 250 arrangements of the outer waters on that form, and B3LYP-D4 relaxed the whole of the likeliest cluster in which the solute keeps its protons and ligands. Its vibrations are from one-sided differences of DFT's forces, less the potential's estimate of their anharmonic error. A solute X has the chemical potential of X(H₂O)₁₂, less that of (H₂O)₁₂ at a twelfth of the liquid's concentration. One minimum so stands for the liquid's many arrangements. Bound waters may come off as it relaxes, which leaves more than 12 outer ones, and those further ones are subtracted at water's own chemical potential. The solute's conformation isn't searched again among the waters, so it may keep an inner hydrogen bond that they would really open. A free ligand, or an ion with only water's ligands, usually has the mean of two or three independent searches. Any CCSD(T) value with outer waters is ωB97M-V's, plus what CCSD(T) changes in the reaction without them, in which each proton is for this counted as H₃O⁺ less H₂O. There is none if a species has another form among the waters.", "free_energies": "All methods share the terms for nuclear motion: a rigid rotor with B3LYP-D4's unscaled harmonic vibrations, from differences of its forces, with Grimme's free-rotor entropy for modes under about 100 cm⁻¹. Small imaginary wavenumbers, which waters' nearly free turns often give, count as real. The terms include the spin's multiplicity and the symmetry number, which for a complex and its clusters is that of its donors on the nearest ideal polyhedron, halved if it's chiral and its ligand isn't. A linear complex has the whole molecule's, if that is larger. Other forms, conformers and orbital degeneracy aren't counted. Solutes are at 1 mol/L, and water is the pure liquid.", "energies": "Final energies are single points by PySCF, in the def2-TZVPD basis with density fitting, in SMD's continuum of water at 25 °C, with SMD18's radii for Br and I and at least 2 Å for each metal. Elements past Kr have def2's scalar-relativistic core potentials, and there is no other relativity, no spin–orbit coupling and no counterpoise correction. The second continuum is C-PCM, with 1.2 times the van der Waals radii (1.32 Å for H, and at least 2.4 Å for metals) and no surface tensions. The values in a vacuum are on the same structures. There most ions with two or more negative charges don't bind their last electrons, which only the basis holds in. Open shells are unrestricted. Several fillings of the centre's open shell were tried where its levels lie close. ", "water": "With outer waters, a water molecule's chemical potential is the step from (H₂O)₁₂ to (H₂O)₁₃, by the means of about 16 searches of each. Without them, it's that of one molecule in the continuum, at 55.34 mol/L.", "properties": "Charges, spins and Wiberg's bond orders are of ωB97M-V's orbitals in SMD, in intrinsic atomic orbitals that are built on the free atoms' Hartree–Fock orbitals. The frontier levels are that calculation's too, where the lowest empty one is often a diffuse state, and the dipole is about the centre of mass.", "tests": "Of 464 species that were searched again with twice the starts, 13 came out over 14 kJ/mol lower with outer waters, which is 2.5 powers of ten in a constant, and 13 as much higher. The largest fall was 25 kJ/mol. Of 925 searches of outer waters on ions that had several, 1 ended over 25 kJ/mol above their middle one, or the lower of two. Such a stray is left out, but wouldn't be noticed in a complex with a ligand, which nearly always has only one. In 189 reactions with no outer waters, ωB97M-V/def2-QZVPPD was 2.9 kJ/mol from the main method on average (4.2% of their free energies' mean size). In 189 reactions with no outer waters, ωB97M-V by Psi4 was 0.9 kJ/mol from the main method on average (1.3% of their free energies' mean size).", "runs": "The runs below include those on rival forms, whose warnings needn't apply to the forms that are used."}, "results": [{"model": "with 12 outer waters", "equation": "[NiBr(H₂O)₅]⁺ + Br⁻ ⇌ [NiBr₂(H₂O)₄] + H₂O", "known_error": "Against 553 binding constants that were measured, or follow from measured constants, ωB97M-V's values with 12 outer waters were 2.5 powers of ten off on average (50% of their mean size), with a mean error of +1.8. The other methods' average misses were: PBE0-D3(BJ) 3.3, r²SCAN-D4 2.9, CCSD(T) 2.5 (on 131). Between like-charged cases that differ only in the ion or the ligand, the 2741 changes were off by 67% of their measured mean size, and 92% of the 1754 of a power of ten or more had the right sign. Within one oxidation state, the 2708 changes were off by 67% of their measured mean size, and 92% of the 1736 of a power of ten or more had the right sign. The check of ωB97M-V, whose marks were 2 powers of ten, 50% and 85%, was missed. For the 270 with a ligand that we class, like this one, as binding by one donor, the mean error was +0.3, with a standard deviation of 1.9. For the 47 with this case's charges, the mean error was +0.0, with a standard deviation of 2.1. For the 43 with this ion, the mean error was +3.4, with a standard deviation of 2.5. For the 9 with this ligand, the mean error was −0.7, with a standard deviation of 1.3.", "scatter": "Independent searches of one solute's outer waters scatter by about 6 kJ/mol, which here is a standard deviation of about 1.5 in the value.", "log₁₀ K of binding": {"ωB97M-V": -2.2, "PBE0-D3(BJ)": -1.7, "r²SCAN-D4": -2.8}, "agreement": "The 3 methods agree in sign, and span 1.1, or 50% of ωB97M-V's value. They share the structures and the model of the water, whose errors aren't in that spread."}, {"model": "with no outer waters", "equation": "[NiBr(H₂O)₅]⁺ + Br⁻ ⇌ [NiBr₂(H₂O)₄] + H₂O", "known_error": "Against 553 binding constants that were measured, or follow from measured constants, ωB97M-V's values with no outer waters were 9.3 powers of ten off on average (185% of their mean size), with a mean error of +9.3. The other methods' average misses were: PBE0-D3(BJ) 10.0, r²SCAN-D4 10.1, LC-ωPBE-D3(BJ) 10.4, CCSD(T) 9.1 (on 188). Between like-charged cases that differ only in the ion or the ligand, the 2741 changes were off by 121% of their measured mean size, and 93% of the 1754 of a power of ten or more had the right sign. Within one oxidation state, the 2708 changes were off by 120% of their measured mean size, and 93% of the 1736 of a power of ten or more had the right sign. The check of ωB97M-V, whose marks were 2 powers of ten, 50% and 85%, was missed. For the 270 with a ligand that we class, like this one, as binding by one donor, the mean error was +6.9, with a standard deviation of 5.1. For the 47 with this case's charges, the mean error was +7.4, with a standard deviation of 4.2. For the 43 with this ion, the mean error was +9.3, with a standard deviation of 5.4. For the 9 with this ligand, the mean error was +8.0, with a standard deviation of 1.6.", "log₁₀ K of binding": {"ωB97M-V": 3.9, "PBE0-D3(BJ)": 4.6, "r²SCAN-D4": 4.5, "LC-ωPBE-D3(BJ)": 4.6}, "agreement": "The 4 methods agree in sign, and span 0.7, or 18% of ωB97M-V's value. They share the structures and the model of the water, whose errors aren't in that spread.", "in_another_continuum": {"ωB97M-V in C-PCM": 2.7}}], "free_energy's_parts_kJ_per_mol": {"ωB97M-V energy in a vacuum": -457.7, "ωB97M-V SMD solvation": 441.6, "B3LYP-D4 nuclear motion, with spin and symmetry": -6.3, "total with no outer waters": -22.4, "ωB97M-V change to the model with outer waters": 34.8, "total with 12 outer waters": 12.4}, "species": [{"species": "[NiBr(H₂O)₅]⁺", "spin": "triplet", "spins_tried": ["triplet"], "ωB97M-V_⟨S²⟩": 2.003, "coordination_number": 6, "shape": "octahedral", "opposite_each_other": ["Br and H₂O", "H₂O and H₂O", "H₂O and H₂O"], "bonds_to_the_centre": [{"donor": "Br", "B3LYP-D4_lengths_Å": [2.527], "ωB97M-V_bond_orders": [0.29]}, {"donor": "H₂O", "B3LYP-D4_lengths_Å": [2.097, 2.099, 2.101, 2.104, 2.111], "ωB97M-V_bond_orders": [0.16, 0.16, 0.16, 0.16, 0.14]}], "ωB97M-V_charges_e": {"Ni": 1.35, "Br": -0.78, "H₂O, on average": 0.09}, "ωB97M-V_spin_on_the_centre": 1.76, "most_positive_proton": {"on": "O", "ωB97M-V_charge_e": 0.434, "B3LYP-D4_bond_length_Å": 0.972}, "ωB97M-V_levels_eV": {"highest filled": -9.359, "lowest empty": 0.457}, "ωB97M-V_dipole_D": 12.48, "ωB97M-V_SMD_solvation_energy_kJ_per_mol": -349.6, "B3LYP-D4_zero_point_energy_kJ_per_mol": 326.0, "symmetry_number": 4, "searched": {"relaxations by the learned potential": 132, "constitutions ranked by DFT": 4, "forms that DFT began to relax": 6}, "its_clusters_with_outer_waters": [{"hydrogen_bonds_given_to_the_outer_waters": 9, "hydrogen_bonds_taken_from_them": 7, "ωB97M-V_charge_on_them_e": 0.31, "B3LYP-D4_bonds_to_the_centre_Å": {"Br": [2.613], "H₂O": [2.07, 2.085, 2.097, 2.129, 2.143]}, "ωB97M-V_chemical_potential_less_that_with_no_outer_waters_kJ_per_mol": -11.0}]}, {"species": "Br⁻", "spin": "singlet", "ωB97M-V_most_negative_donor's_charge_e": -1.0, "ωB97M-V_levels_eV": {"highest filled": -8.432, "lowest empty": 1.622}, "ωB97M-V_dipole_D": 0.0, "ωB97M-V_SMD_solvation_energy_kJ_per_mol": -253.0, "B3LYP-D4_zero_point_energy_kJ_per_mol": 0.0, "symmetry_number": 1, "its_clusters_with_outer_waters": [{"hydrogen_bonds_given_to_the_outer_waters": 0, "hydrogen_bonds_taken_from_them": 4, "ωB97M-V_charge_on_them_e": -0.25, "ωB97M-V_chemical_potential_less_that_with_no_outer_waters_kJ_per_mol": -22.8}, {"hydrogen_bonds_given_to_the_outer_waters": 0, "hydrogen_bonds_taken_from_them": 5, "ωB97M-V_charge_on_them_e": -0.27, "ωB97M-V_chemical_potential_less_that_with_no_outer_waters_kJ_per_mol": -19.4}, {"hydrogen_bonds_given_to_the_outer_waters": 0, "hydrogen_bonds_taken_from_them": 4, "ωB97M-V_charge_on_them_e": -0.24, "ωB97M-V_chemical_potential_less_that_with_no_outer_waters_kJ_per_mol": -23.0}]}, {"species": "[NiBr₂(H₂O)₄]", "spin": "triplet", "spins_tried": ["triplet"], "ωB97M-V_⟨S²⟩": 2.004, "coordination_number": 6, "shape": "octahedral", "opposite_each_other": ["Br and H₂O", "Br and H₂O", "H₂O and H₂O"], "bonds_to_the_centre": [{"donor": "Br", "B3LYP-D4_lengths_Å": [2.55, 2.552], "ωB97M-V_bond_orders": [0.28, 0.28]}, {"donor": "H₂O", "B3LYP-D4_lengths_Å": [2.114, 2.115, 2.133, 2.135], "ωB97M-V_bond_orders": [0.16, 0.16, 0.14, 0.14]}], "ωB97M-V_charges_e": {"Ni": 1.29, "Br, on average": -0.79, "H₂O, on average": 0.07}, "ωB97M-V_spin_on_the_centre": 1.75, "most_positive_proton": {"on": "O", "ωB97M-V_charge_e": 0.431, "B3LYP-D4_bond_length_Å": 0.972}, "ωB97M-V_levels_eV": {"highest filled": -8.903, "lowest empty": 0.539}, "ωB97M-V_dipole_D": 10.24, "ωB97M-V_SMD_solvation_energy_kJ_per_mol": -130.2, "B3LYP-D4_zero_point_energy_kJ_per_mol": 262.0, "symmetry_number": 2, "searched": {"relaxations by the learned potential": 132, "constitutions ranked by DFT": 7, "forms that DFT began to relax": 6}, "other_forms": [{"form": "[NiBr₂(H₂O)₃]", "spin": "triplet", "shape": "square pyramidal", "donors": {"Br": 2, "H₂O": 3}, "free_energy_above_it_with_no_outer_waters_kJ_per_mol": {"ωB97M-V": 18.4, "PBE0-D3(BJ)": 13.7, "r²SCAN-D4": 21.0, "LC-ωPBE-D3(BJ)": 12.4}}], "B3LYP-D4_harmonic_wavenumbers_cm⁻¹": "29 67 85 101 104 115 133 139 143 148 152 155 162 170 183 266 282 314 322 482 488 500 522 559 565 587 606 1574 1578 1587 1588 3722 3722 3723 3726 3794 3795 3805 3806", "B3LYP-D4_atoms_Å": "Ni 0.000 0.000 0.000; Br -2.384 -0.457 -0.787; Br 1.133 0.639 -2.194; O 0.557 -2.023 -0.259; O 1.872 0.367 0.954; O -0.492 2.010 0.430; O -0.658 -0.548 1.956; H -0.239 -2.564 -0.404; H -0.590 0.186 2.589; H 2.518 0.559 0.253; H -1.433 2.142 0.217; H -1.610 -0.735 1.888; H 1.058 -2.095 -1.090; H 2.218 -0.420 1.406; H -0.017 2.602 -0.179", "its_clusters_with_outer_waters": [{"hydrogen_bonds_given_to_the_outer_waters": 8, "hydrogen_bonds_taken_from_them": 8, "ωB97M-V_charge_on_them_e": 0.16, "B3LYP-D4_bonds_to_the_centre_Å": {"Br": [2.631, 2.633], "H₂O": [2.098, 2.112, 2.115, 2.116]}, "ωB97M-V_chemical_potential_less_that_with_no_outer_waters_kJ_per_mol": -7.0}], "the_first_cluster's_B3LYP-D4_atoms_Å": "Ni 0.000 0.000 0.000; Br -2.304 -0.592 -1.124; Br 1.017 0.895 -2.257; O 0.801 -1.924 -0.362; O 1.726 0.580 1.077; O -0.811 1.845 0.582; O -0.600 -0.842 1.842; H 0.227 -2.615 0.050; H -1.336 -0.339 2.261; H 2.276 1.273 0.644; H -1.520 2.165 -0.035; H -0.881 -1.779 1.747; H 0.920 -2.168 -1.318; H 2.325 -0.196 1.191; H -0.161 2.598 0.604; O -0.066 5.676 -4.340; H 0.863 5.863 -4.551; H -0.434 5.320 -5.164; O -2.636 2.813 -1.197; H -2.771 1.971 -1.666; H -1.929 3.285 -1.699; O -2.609 -5.012 -2.550; H -3.385 -5.273 -3.069; H -2.243 -4.222 -3.014; O -1.500 -2.690 -3.572; H -1.807 -2.379 -4.438; H -1.788 -2.001 -2.931; O -2.270 1.104 2.810; H -3.205 1.092 2.554; H -1.808 1.551 2.062; O 0.784 4.027 0.361; H 0.423 4.197 -0.538; H 1.679 3.665 0.193; O -0.358 3.960 -2.204; H 0.100 3.121 -2.417; H -0.234 4.547 -2.988; O 3.077 -1.815 1.162; H 2.349 -2.027 0.532; H 3.887 -1.834 0.632; O -3.234 -3.734 -0.186; H -3.181 -2.796 -0.458; H -3.062 -4.236 -1.020; O -0.884 -3.474 1.111; H -1.751 -3.700 0.680; H -0.620 -4.245 1.634; O 3.079 2.559 -0.311; H 2.790 2.181 -1.166; H 4.042 2.655 -0.368; O 1.189 -2.397 -2.996; H 1.328 -1.446 -3.166; H 0.269 -2.560 -3.311"}], "run_times": ["a search by a learned potential (OrbMol-v2, with a cheap continuum), with single points and forces by B3LYP-D4 in C-PCM water in PySCF, 2 runs (15 to 17 atoms): 157 to 340 s each on 8 vCPUs (AMD EPYC, Intel Xeon).", "relaxation of the likeliest forms by B3LYP-D4 in C-PCM water, in PySCF, 2 runs (15 to 17 atoms): 754 to 764 s each on 8 vCPUs (AMD EPYC).", "a search by a learned potential (OrbMol-v2, with a cheap continuum), with single points by B3LYP-D4 in C-PCM water in PySCF (3 atoms): 18 s on 8 vCPUs (AMD EPYC).", "relaxation of the likeliest forms by B3LYP-D4 in C-PCM water, in PySCF (3 atoms): 17 s on 4 vCPUs (AMD EPYC).", "vibrations by B3LYP-D4 in C-PCM water, in PySCF (3 atoms): 5 s on 4 vCPUs (AMD EPYC).", "def2-TZVPD single points in PySCF, in four functionals in SMD water, and in ωB97M-V also in C-PCM and a vacuum, 8 runs (1 to 17 atoms): 11 to 554 s each on 4 vCPUs (AMD EPYC, Intel Xeon).", "vibrations by B3LYP-D4 in C-PCM water, in PySCF, 3 runs (12 to 17 atoms): 194 to 507 s each on 16 vCPUs (AMD EPYC).", "a search of outer waters by a learned potential (OrbMol-v2, with a cheap continuum), 5 runs (37 to 53 atoms): 426 to 753 s each on 32 vCPUs (AMD EPYC).", "relaxation with outer waters by B3LYP-D4 in C-PCM water, in PySCF, 5 runs (37 to 53 atoms): 309 to 1,309 s each on 16 vCPUs (AMD EPYC, Intel Xeon).", "vibrations with outer waters by B3LYP-D4 in C-PCM water, in PySCF, 9 runs (37 to 53 atoms): 790 to 3,209 s each on 32 vCPUs (AMD EPYC, Intel Xeon).", "def2-TZVPD single points in PySCF, in three functionals in SMD water (53 atoms): 1,479 s on 16 vCPUs (AMD EPYC).", "single point by B3LYP-D4 in C-PCM water, in PySCF (1 atoms): 13 s on 4 vCPUs (AMD EPYC).", "def2-TZVPD single points in PySCF, in three functionals in SMD water, 3 runs (37 atoms): 606 to 923 s each on 8 vCPUs (AMD EPYC).", "def2-TZVPD single points in PySCF, in three functionals in SMD water (51 atoms): 1,012 s on 32 vCPUs (AMD EPYC)."]}